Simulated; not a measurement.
{"formula": "Rb3TaTe2S2", "space_group": "Fmm2", "property": "refractive index and optical absorption", "method": {"name": "r²SCAN+rVV10 by independent particles, moved to HSE06's gap, without excitons, local fields, phonons or spin–orbit coupling", "program": "dft", "known_error": "In our tests on 54 crystals with direct gaps over 1.2 eV, it missed the refractive index measured below the gap by 3% on average, while Abbe numbers were about a quarter too high, and absorption near the edge was often only half the measured."}, "notes": ["If p, d or f levels of Te form a band edge, spin–orbit coupling mixes them, which can shrink the spread between polarisations.", "The onsets share the error of HSE06's gap. In our tests on 150 semiconductors to which it gave 1 to 4 eV, HSE06 missed the measured gap by 0.3 eV on average, and was up to about 1 eV too narrow in ionic ones.", "Coordinates of k are in the reciprocal axes of the conventional cell.", "The remaining notes are on the crystal's structure and ground state.", "The gap in r²SCAN+rVV10 is typically 20 to 30% too narrow, by our tests."], "caution": "Some of these results are doubtful; see the notes after them.", "values": {"refractive_index_at_long_wavelengths": 2.13, "electronic_permittivity": 4.52, "refractive_index_at_589_nm": 2.31, "refractive_index_at_589_nm_by_polarisation": {"along a": 2.19, "along b": 2.47, "along c": 2.27}, "birefringence_at_long_wavelengths": 0.133, "birefringence_at_589_nm": 0.275, "abbe_number": null, "onset_of_direct_absorption_at_1_per_μm_eV": 2.54, "onset_above_band_gap_eV": 0.02, "onset_of_direct_absorption_at_10_per_μm_eV": 2.98, "direct_absorption_at_589_nm_per_μm": 0, "efficiency_of_an_ideal_solar_cell_0.5_μm_thick_by_direct_absorption_percent": 11.5}, "structure": {"cell": {"a": 11.121, "b": 12.401, "c": 8.716}, "sites": [["Rb", "4a", 0, 0, 0], ["Rb", "8b", 0.25, 0.25, 0.108], ["Ta", "4a", 0, 0, 0.5262], ["Te", "8c", 0, 0.1777, 0.3562], ["S", "8d", 0.1641, 0, 0.6764]], "relaxed_in": "r²SCAN+rVV10", "starting_structure": "a calculated one from the Open Quantum Materials Database"}, "ground_state": {"method": "r²SCAN+rVV10", "program": "dft", "energy_above_hull_meV_per_atom": 26, "magnetic_order": "none"}, "notes_on_the_results": {"notes": ["Every transition is moved up by 0.46 eV, which makes the least direct gap 2.52 eV, as in HSE06. That is also its band gap.", "The transition across r²SCAN+rVV10's least direct gap, at the zone-boundary point k = (0, 0, 1), is allowed: its Kane energy 2|p|²/m is 1.08 eV, as a mean over polarisations (0.00 along a, 3.3 along b and 0.00 along c).", "Some polarisation reaches 1 per μm at 2.52 eV, and at 2.96 eV all of them do, a spread of 0.44 eV. By axis, it is first reached at 2.88 eV along a, 2.52 eV along b and 2.96 eV along c.", "Up to 10 eV, the mean ε₂, smoothed by 0.1 eV, has 5 peaks, of which the lowest in energy and the most prominent are 4.6 at 3.5 eV, 5.8 at 4.4 eV, 4.6 at 5.3 eV and 6.6 at 7.0 eV.", "The mean index rises by 0.2849 from 656 to 486 nm, for an Abbe number of 4.6, which doesn't count, since the crystal absorbs at or near those wavelengths.", "Sunlight (AM1.5G) offers 5.9 mA/cm² above the band gap of 2.52 eV, of which a film 500 nm thick on a mirror, with no reflection at its front, absorbs 5.6. With only the radiative loss of a perfect absorber with that gap, a film's efficiency would be 11.5%.", "Spin–orbit coupling, which is left out, narrows the least direct gap by 0.08 eV, and may move the onsets by as much."]}, "run_times": {"this_property": ["HSE06 single point (8 atoms, 32 k-points): 13 s on 16 vCPUs (Intel Xeon).", "r²SCAN+rVV10 single point with independent-particle optics (8 atoms, 4×4×4 k-mesh, 98 bands, k·p interpolation between the k-points): 68 s on 4 vCPUs (Intel Xeon).", "r²SCAN+rVV10 single point with independent-particle optics (8 atoms, 4×4×4 k-mesh, 1 k-point for the optics, 23 empty bands): 57 s on 4 vCPUs (Intel Xeon).", "Together these used 12 vCPU-minutes."]}}